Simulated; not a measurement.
{"formula": "In8As7P", "space_group": "F-43m", "property": "spin–orbit splittings at the band edges", "method": {"name": "r²SCAN with spin–orbit coupling", "program": "dft", "known_error": "In our tests on 11 semiconductors with no atom heavier than tellurium, r²SCAN's split-off energies were typically 5% under the measured ones (in Carrier and Wei, arXiv:cond-mat/0403409), while its gaps are usually too narrow, and its spin splittings have had only one test against measurement (Sakano et al., arXiv:1205.3005)."}, "notes": ["The bands, and so the gap, were made self-consistent with spin–orbit coupling, with no atom moved."], "caution": "Some of these results are doubtful; see the notes after them.", "structure": {"cell": {"a": 12.114}, "sites": [["In", "16e", 0.1251, 0.1251, 0.1251], ["In", "16e", 0.6228, 0.6228, 0.6228], ["As", "4a", 0, 0, 0], ["As", "24g", 0.5004, 0.25, 0.25], ["P", "4b", 0.5, 0.5, 0.5]], "relaxed_in": "r²SCAN+rVV10", "starting_structure": "an ordered model of a disordered alloy, made by putting other elements into a structure from the Materials Project or the Crystallography Open Database and relaxing it with the learned potential PET-OMat"}, "values": {"r²SCAN_gap_without_the_coupling_eV": 0.26, "r²SCAN_gap_with_the_coupling_eV": 0.16, "valence_top_at": "Γ", "conduction_bottom_at": "Γ", "valence_split_off_energy_eV": 0.31, "valence_spin_splitting_meV": 0, "conduction_spin_splitting_meV": 0, "conduction_spin_splitting_coefficient_α_eV_Å": "under 0.05"}, "ground_state": {"method": "r²SCAN+rVV10", "program": "dft", "energy_above_hull_meV_per_atom": 2, "magnetic_order": "none"}, "notes_on_the_results": {"notes": ["In so narrow a gap the coupling may have inverted the bands, which this calculation doesn't check.", "Without the coupling, the valence edge at Γ is a threefold level. With it, the edge there is fourfold, counting spins, and a twofold level lies 313 meV lower, which is the split-off energy.", "Without the coupling, the conduction edge isn't a threefold level that lies clear of the other bands, so it gets no split-off energy.", "Spins at the valence edge: the band's two branches lie within 1 meV of each other. At Γ the level is fourfold, or nearly, so no one linear coefficient describes it.", "Spins at the conduction edge: the band's two branches lie within 1 meV of each other. Near Γ they have no splitting that is linear in k, or one with a coefficient under 0.05 eV Å.", "The remaining notes are on the crystal's structure and ground state.", "In r²SCAN+rVV10, a gap as narrow as this crystal's is often half the real one, or less."]}, "run_times": {"this_property": ["r²SCAN single point, 2 runs (16 atoms): 9 s (3×3×3 k-mesh) and 18 s (5×5×5 k-mesh) on 4 vCPUs (AMD EPYC).", "r²SCAN single point with band energies (16 atoms, 4×4×4 k-mesh, bands at 32 k-points): 14 s on 16 vCPUs (AMD EPYC).", "r²SCAN single point with band energies, 2 runs (16 atoms, 4×4×4 k-mesh, bands at 2 k-points): 13 to 15 s each on 4 vCPUs (AMD EPYC).", "r²SCAN+SOC single point with band energies (16 atoms, 4×4×4 k-mesh, with a search for the band edges over many further k-points): 54 s on 16 vCPUs (AMD EPYC).", "Together these used 22 vCPU-minutes."]}}